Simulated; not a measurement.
{"formula": "MgS", "space_group": "R3m", "property": "point defect", "of": {"defect": "P on S's site", "site": ["S", "3a", 0, 0, 0.306]}, "method": {"name": "DD-RSH-CAM supercell at one k-point, with the atoms held where r²SCAN left them after a search in PBEsol, and corrected for its size", "program": "VASP 6.6.1, with our DFT code for the band gap and the permittivities, and pydefect 0.10.1 for the correction", "known_error": "Four deep acceptors' levels were 0.4 to 1.2 eV deeper than measured."}, "notes": ["The remaining notes are on the crystal's structure and ground state.", "The gap in r²SCAN is typically 20 to 30% too narrow, by our tests."], "caution": "Some of these results are doubtful; see the notes after them.", "values": {"host_band_gap_eV": 5.6, "stable_charges": [3, 2, 1, 0, -1], "further_charges_may_be_stable": true, "transition_levels": [{"charges": "+3/+2", "above_valence_band_eV": 1.26, "below_conduction_band_eV": 4.34}, {"charges": "+2/+1", "above_valence_band_eV": 1.64, "below_conduction_band_eV": 3.96}, {"charges": "+1/0", "above_valence_band_eV": 2.03, "below_conduction_band_eV": 3.58}, {"charges": "0/-1", "above_valence_band_eV": 2.7, "below_conduction_band_eV": 2.9}]}, "structure": {"cell": {"a": 4.019, "c": 29.198}, "sites": [["Mg", "3a", 0, 0, 0], ["Mg", "3a", 0, 0, 0.2217], ["Mg", "3a", 0, 0, 0.4442], ["S", "3a", 0, 0, 0.084], ["S", "3a", 0, 0, 0.306], ["S", "3a", 0, 0, 0.5282]], "relaxed_in": "r²SCAN", "starting_structure": "a calculated one from the Alexandria database"}, "ground_state": {"method": "r²SCAN", "program": "our DFT code", "energy_above_hull_meV_per_atom": 26, "magnetic_order": "none"}, "notes_on_the_results": {"notes": ["Charges from +3 to −1 were calculated, in a supercell of 48 atoms whose images lie 10.6 Å apart. There, at one mean-value k-point, away from Γ, VASP relaxed 22 defect structures with PBEsol, and then, with r²SCAN, the best at each charge that the defect held. A relaxation stops, often at its first step in the second functional, once it is predicted to gain under 4 meV more in the first or 8 meV in the second, and that gain is counted. One that runs out of steps may have up to 50 meV left. The size correction (after Kumagai and Oba) uses a static permittivity of 6.2 to 6.5 by axis. Of three sites it is on the one that is lowest at a charge of −1, by 0.01 and 0.04 eV in PBEsol. Its other charges were started only there, and on another site its levels may differ.", "VASP then ran DD-RSH-CAM on five of the defect's structures and on the perfect cell, with the atoms held. Those are the states that were stable in r²SCAN or might become so, and the hybrid hasn't tested any other charge. The valence-band top is the perfect cell's highest level, moved by r²SCAN's step from its k-point to the true top, and the gap of 5.6 eV is DD-RSH-CAM's by our DFT code. DD-RSH-CAM's share of exact exchange falls from 100% at short range to 27% at long range, which is the inverse of the crystal's electronic permittivity, and is half way between at 0.4 Å.", "As the Fermi level rises through the gap, the defect's charge goes from +3 to +2, then +1, then 0, then −1. (+3/+2) lies 1.26 eV above the valence-band top and 4.34 eV below the conduction-band bottom. (+2/+1) lies 1.64 eV above the valence-band top and 3.96 eV below the conduction-band bottom. (+1/0) lies 2.03 eV above the valence-band top and 3.58 eV below the conduction-band bottom. (0/−1) lies 2.70 eV above the valence-band top and 2.90 eV below the conduction-band bottom.", "Counting from the valence-band top, the study from r²SCAN's energies, in HSE06's gap of 4.5 eV, has (+3/+2) at 0.43 eV; (+2/+1) at 0.88 eV; (+1/0) at 1.20 eV; (0/−1) at 2.04 eV. That puts (+3/+2) 4.10 eV, (+2/+1) 3.65 eV, (+1/0) 3.33 eV and (0/−1) 2.49 eV below HSE06's conduction-band bottom.", "At a charge of −1, it has 4 Mg at 2.42 Å, where S had 4 Mg at 2.46 Å. At a charge of 0, with one unpaired electron and 73% of the atoms' spin on one P, it has 4 Mg at 2.50 to 2.56 Å, where S had 4 Mg at 2.46 Å. At a charge of +1, it has 1 S at 2.24 Å and 3 Mg at 2.50 to 2.60 Å, where S had 4 Mg at 2.46 Å (of which 1 Mg is now 2.83 Å away), and lies 0.6 Å off the site, and one S atom has moved 1.2 Å towards the defect's site. At a charge of +2, with one unpaired electron and 79% of the atoms' spin on one P, it has 1 S at 2.13 Å and 2 Mg at 2.56 to 2.60 Å, where S had 4 Mg at 2.46 Å (of which 2 Mg are now 3.04 to 3.95 Å away), and lies 1.1 Å off the site, and 2 Mg atoms have moved 1.0 to 1.1 Å off their sites. At a charge of +3, it has 2 S at 2.14 to 2.22 Å and 1 Mg at 2.52 Å, where S had 4 Mg at 2.46 Å (of which 3 Mg are now 2.70 to 4.61 Å away), and lies 1.7 Å off the site, and 2 Mg atoms have moved 1.0 to 1.1 Å off their sites.", "At a charge of +3 at least one starting structure didn't settle, or rearranged the whole cell, and is left out.", "No charge more positive than +3 was calculated, though it may reach one, so a level may be missing. Only the nearest neighbours are listed, so longer bonds may be left out.", "In the study in r²SCAN, the last hole at a charge of +3 is bound hardly more deeply, if at all, than one that traps itself in the perfect crystal, which gains 0.32 eV with its self-interaction avoided. So it may belong or pass to the host, and that charge may not be stable.", "The remaining notes are on the crystal's structure and ground state.", "The crystal lies 26 meV per atom above another structure of this formula, a measured one (COD 9008672) in space group Fm-3m."]}, "run_times": {"this_property": ["Our DFT code, r²SCAN DFPT permittivity and Born charges with their ground state (6 atoms, 100 k-points, further k-points of its own for the field's response): 22 s on 4 vCPUs (AMD EPYC).", "Our DFT code, RPA@r²SCAN dielectric matrix at one q-point with its ground state (6 atoms, 4 k-points, 1,222 empty bands, 150 eV screening cutoff): 11 s on 16 vCPUs (AMD EPYC).", "Our DFT code, DD-RSH-CAM single point (6 atoms, 49 k-points): 18 s on 16 vCPUs (AMD EPYC).", "Our DFT code, DD-RSH-CAM's screened stand-in single point with band energies (6 atoms, 49 k-points, bands at 1 k-point): 23 s on 16 vCPUs (AMD EPYC).", "Our DFT code, r²SCAN single point (6 atoms, 100 k-points): 4 s on 4 vCPUs (AMD EPYC).", "Our DFT code, HSE06 single point with band energies (6 atoms, 49 k-points, bands at 1 k-point): 17 s on 16 vCPUs (AMD EPYC).", "Our DFT code, r²SCAN single point with band energies (6 atoms, 147 k-points, bands at 4 k-points): 5 s on 4 vCPUs (AMD EPYC).", "Our DFT code, r²SCAN DFPT Γ-point phonons, permittivity and Born charges with their ground state (6 atoms, 100 k-points, further k-points of its own for the field's response): 11 s on 16 vCPUs (AMD EPYC).", "pydefect, finite-size charge corrections, 27 runs: 2 to 3 s each on 4 vCPUs, summing to 60 s.", "Its runs, timed or not, include those on the perfect crystal, and the semilocal search for the defect's structures."]}}